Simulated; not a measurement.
{"formula": "Fe9Ti3O16", "space_group": "P-1", "property": "relaxed structure and formation energy", "method": {"name": "r²SCAN+U (U = 2.5 eV on Fe and 1.4 eV on Ti)", "program": "dft", "known_error": "On oxides and halides with a U in our tests, it missed measured formation enthalpies by 0.03 eV per atom and volumes by 1% on average. Its competing phases and elements may have used any of our builds. Put on one zero, their energies agreed within 0.13 meV per atom in nine of ten, but about one magnetic run in fifty ended in another state."}, "notes": ["A learned potential took the relaxation's first steps, and DFT finished it. No distortion of lower symmetry was looked for, except any that an order of spins or orbitals brings, so the crystal may be unstable against one.", "The hull is built from a list of measured and predicted phases of these elements, in the same method. Most of those were relaxed by a learned potential and then loosely by DFT, which in a few left the potential's cell as it was.", "The energies of the metals with a U, and of O₂, F₂ and Cl₂, each have a shift that is fitted to measured formation enthalpies.", "A label such as Fe1 counts that element's sites, in the structure's order.", "The formation energy is relative to Fe's fitted energy, Ti's fitted energy and O₂'s fitted energy.", "In our tests on oxides, the gap in r²SCAN with a U missed measured ones by 0.5 eV on average, and was about as often too wide as too narrow.", "r²SCAN+U can choose the wrong magnetic order, or give one to a crystal that really has none."], "caution": "Some of these results are doubtful; see the notes after them.", "values": {"formation_energy_eV_per_atom": -2.1, "energy_above_hull_meV_per_atom": 10, "band_gap_eV": 1.03, "gap_is_direct": false, "least_direct_gap_eV": 1.12, "density_g_per_cm3": 4.84, "volume_Å3_per_atom": 11.05, "magnetic_order": "ferrimagnetic", "kind_of_order_is_decided_in_this_method": true, "net_moment_μB_per_formula_unit": 2.0, "dimensions_of_bonding": 3, "is_polar": false, "nearest_neighbours_Å": {"Ti–O": 1.83, "Fe–O": 1.88}, "neighbours": {"Fe1, Fe3, Fe4, Fe7, Fe8 and Fe9": "6 O at 1.99 to 2.23 Å [FeO₆ octahedron, uneven bonds, angles 79 to 101°]", "Fe2": "6 O (2 at 2.02, 2 at 2.13 and 2 at 2.16 Å) [FeO₆ octahedron, angles 83 to 97°]", "Fe5 and Fe10": "4 O at 1.88 to 1.93 Å [FeO₄ tetrahedron, angles 106 to 113°]", "Fe6 and Fe11": "4 O at 1.94 to 2.07 Å [FeO₄ tetrahedron, angles 100 to 117°]", "Ti1, Ti2 and Ti3": "6 O at 1.88 to 2.08 Å [TiO₆ octahedron, uneven bonds, angles 81 to 97°]", "Ti4": "6 O at 1.83 to 2.22 Å [TiO₆ octahedron, uneven bonds, angles 78 to 97°]", "O1, O4, O6 and O14": "1 Ti at 1.83 to 1.98 Å and 3 Fe at 1.99 to 2.16 Å", "O2, O7 and O13": "3 Fe (1 at 1.89 to 1.91 and 2 at 2.15 to 2.23 Å) and 1 Ti at 1.97 Å", "O3 and O12": "3 Fe (1 at 1.88 to 1.90 and 2 at 2.13 to 2.16 Å) and 1 Ti at 2.02 to 2.08 Å", "O5, O9, O11 and O16": "2 Ti at 1.95 to 2.22 Å and 2 Fe at 1.93 to 2.20 Å", "O8": "3 Fe (1 at 1.91, 1 at 2.06 and 1 at 2.13 Å) and 1 Ti at 1.99 Å", "O10 and O15": "4 Fe at 1.88 to 2.07 Å"}, "shortest_distances_of_other_pairs_Å": {"Fe–Ti": 2.91, "Fe–Fe": 2.97, "Ti–Ti": 3.01}, "lowest_mixture_of_other_formulas": [{"formula": "FeTiO3", "space_group": "P-1", "share_of_atoms": 0.536, "formation_energy_eV_per_atom": -2.592, "structure_is_from": "the Materials Project"}, {"formula": "Fe3O4", "space_group": "Imma", "share_of_atoms": 0.438, "formation_energy_eV_per_atom": -1.65, "structure_is_from": "the Materials Project"}, {"formula": "Fe", "share_of_atoms": 0.027}], "energy_above_that_mixture_meV_per_atom": 10}, "structure": {"cell": {"a": 5.982, "b": 10.426, "c": 10.468, "alpha": 98.46, "beta": 90.24, "gamma": 106.33}, "sites": [["Fe", "1a", 0, 0, 0], ["Fe", "1b", 0, 0, 0.5], ["Fe", "1d", 0.5, 0, 0], ["Fe", "1h", 0.5, 0.5, 0.5], ["Fe", "2i", 0.1008, 0.694, 0.5362], ["Fe", "2i", 0.1471, 0.8101, 0.2204], ["Fe", "2i", 0.2464, 0.4956, 0.7458], ["Fe", "2i", 0.2487, 0.503, 0.2546], ["Fe", "2i", 0.2462, 0.9941, 0.7513], ["Fe", "2i", 0.3538, 0.1996, 0.285], ["Fe", "2i", 0.4031, 0.2979, 0.973], ["Ti", "1c", 0, 0.5, 0], ["Ti", "1f", 0.5, 0, 0.5], ["Ti", "2i", 0.1246, 0.754, 0.8781], ["Ti", "2i", 0.3746, 0.256, 0.632], ["O", "2i", 0.0522, 0.6064, 0.1756], ["O", "2i", 0.0654, 0.1408, 0.1866], ["O", "2i", 0.0675, 0.6337, 0.6978], ["O", "2i", 0.0874, 0.1274, 0.6696], ["O", "2i", 0.1583, 0.3783, 0.065], ["O", "2i", 0.1811, 0.8591, 0.0438], ["O", "2i", 0.1933, 0.3614, 0.5587], ["O", "2i", 0.2112, 0.8868, 0.5666], ["O", "2i", 0.2782, 0.6195, 0.935], ["O", "2i", 0.2991, 0.1025, 0.9278], ["O", "2i", 0.3286, 0.1218, 0.4428], ["O", "2i", 0.33, 0.6357, 0.4384], ["O", "2i", 0.4218, 0.8583, 0.817], ["O", "2i", 0.4324, 0.3576, 0.7935], ["O", "2i", 0.4469, 0.3899, 0.3155], ["O", "2i", 0.4525, 0.8791, 0.3353]], "relaxed_in": "r²SCAN+U (U = 2.5 eV on Fe and 1.4 eV on Ti)", "before_relaxation": {"source": "a calculated one from the Materials Project", "space_group": "P-1", "cell": {"a": 6.073, "b": 10.545, "c": 10.614, "alpha": 98.54, "beta": 90.06, "gamma": 106.5}, "sites": [["Fe", "1a", 0, 0, 0], ["Fe", "1b", 0, 0, 0.5], ["Fe", "1d", 0.5, 0, 0], ["Fe", "1h", 0.5, 0.5, 0.5], ["Fe", "2i", 0.1016, 0.693, 0.5349], ["Fe", "2i", 0.1532, 0.8094, 0.2205], ["Fe", "2i", 0.2453, 0.4994, 0.7465], ["Fe", "2i", 0.2477, 0.5003, 0.2539], ["Fe", "2i", 0.2479, 0.9983, 0.7522], ["Fe", "2i", 0.349, 0.1953, 0.2845], ["Fe", "2i", 0.4037, 0.3038, 0.9723], ["Ti", "1c", 0, 0.5, 0], ["Ti", "1f", 0.5, 0, 0.5], ["Ti", "2i", 0.1276, 0.7553, 0.879], ["Ti", "2i", 0.3712, 0.2581, 0.6342], ["O", "2i", 0.0553, 0.6058, 0.1735], ["O", "2i", 0.0614, 0.1414, 0.187], ["O", "2i", 0.0675, 0.6346, 0.6961], ["O", "2i", 0.0901, 0.1299, 0.6714], ["O", "2i", 0.1541, 0.3778, 0.0647], ["O", "2i", 0.1809, 0.8589, 0.0421], ["O", "2i", 0.1911, 0.3612, 0.561], ["O", "2i", 0.2132, 0.8872, 0.5635], ["O", "2i", 0.2773, 0.6203, 0.9353], ["O", "2i", 0.3009, 0.1042, 0.9303], ["O", "2i", 0.3286, 0.1197, 0.4415], ["O", "2i", 0.3341, 0.6376, 0.4366], ["O", "2i", 0.4191, 0.8585, 0.8151], ["O", "2i", 0.4294, 0.3607, 0.7927], ["O", "2i", 0.4442, 0.3868, 0.3161], ["O", "2i", 0.456, 0.8781, 0.3361]]}}, "notes_on_the_results": {"notes": ["Through its 4 to 6 O, each Fe shares edges with 0 to 4 Fe and 0 to 4 Ti, and corners with 6 to 8 Fe (Fe–O–Fe 115 to 128°) and 0 to 5 Ti. Through their 6 O, Ti1 and Ti2 each share edges with 4 Fe and 2 Ti, and corners with 6 Fe. Through their 6 O, Ti3 and Ti4 each share edges with 5 Fe and 1 Ti, and corners with 6 Fe.", "Another structure of this formula, one from the Materials Project in space group Pnnm, lies 14 meV per atom above the crystal.", "The lowest calculated mixture of competing phases rests on the fitted energy of Fe, with which that metal's compounds are usually off by 0.1 eV for each of its atoms, and seldom by over 0.3. Alloys and other metal-rich compounds of Fe are left out in r²SCAN+U, and one of them might lower the mixture.", "Occupations of the d shells' natural orbitals, out of 1 for each spin, with U = 2.5 eV on Fe and 1.4 eV on Ti: Fe1, majority 1.00 × 2, 0.99 × 2, 0.98 and minority 0.95, 0.15, 0.09, 0.05, 0.04; Fe2, majority 1.00 × 2, 0.99, 0.98 × 2 and minority 0.95, 0.15, 0.10, 0.05, 0.04; Fe3, majority 1.00 × 2, 0.99, 0.98 × 2 and minority 0.95, 0.15, 0.09, 0.05, 0.04; Fe4, majority 1.00 × 2, 0.99, 0.98 × 2 and minority 0.95, 0.14, 0.11, 0.04 × 2. Other sites are left out.", "The electrons with a U may settle in several states, and this is the lowest that a search found in this cell.", "The band gap runs from the top of the valence bands at the zone-boundary point k = (0, 0, 0.5) in the minority spin to the bottom of the conduction bands at the zone-boundary point k = (0.5, −0.5, 0) in the other. The least direct gap within one spin lies at the zone-boundary point k = (0, 0.5, −0.5). Here k is in the reciprocal axes of the conventional cell."]}, "run_times": {"relaxation_and_ground_state": ["The learned potential PET-OMat, first guess at the structure, which DFT may not use (56 atoms): 15 s on 4 vCPUs (AMD EPYC).", "r²SCAN+U single point, 3 runs (56 atoms, 16 k-points, spin-polarised): 2.0 to 5.9 min each on 4 vCPUs, summing to 10 min.", "r²SCAN+U single point, 2 runs (56 atoms, spin-polarised): 2.6 min (72 k-points) and 3.2 min (96 k-points) on 16 vCPUs (AMD EPYC).", "r²SCAN+U search for the lowest filling of the orbitals, 2 runs (56 atoms, 6 k-points, spin-polarised, light settings): 39 s to 6.0 min each on 16 vCPUs (AMD EPYC).", "r²SCAN+U relaxation (56 atoms, 40 k-points, spin-polarised, 9 steps): 12 s on one H100 GPU.", "r²SCAN+U single point, 95 runs: from 22 s (56 atoms, 12 k-points, spin-polarised, light settings) to 5.5 min (112 atoms, 24 k-points, spin-polarised, light settings) on 16 vCPUs, summing to 2.8 h.", "r²SCAN+U relaxation (56 atoms, 16 k-points, spin-polarised, 9 steps): 2.9 min on 16 vCPUs (Intel Xeon).", "r²SCAN+U single point with band energies, 2 runs (56 atoms, 72 k-points, spin-polarised): 4.0 min (bands at 74 k-points) and 5.3 min (bands at 96 k-points) on 16 vCPUs (Intel Xeon).", "Together these used 53 vCPU-hours and 12 s of an H100."]}}